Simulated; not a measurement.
{"title": "Diffusion of Sc through TiB₂, by Ti vacancies", "series": ["Guests in TiB₂, on the Ti site", "Sc in conducting borides, oxides and phosphides, on a metal's site"], "method": "Plane-wave PAW DFT in our DFT code, in a neutral periodic cell of the ideal crystal, of fixed size, at 0 K, with no zero-point energy or spin–orbit coupling. The learned potential PET-OMat-S 1.0 proposed starting structures, and gives none of the values. r²SCAN relaxed them with quicker settings: a 2×2×2 k-mesh, a smearing of 0.2 eV, coarser grids, larger cores for a host's late metals, and plane waves that fade out around 390 eV. r²SCAN's energies are single points at those structures, on a 6×6×5 mesh (interpolated from a coarser one) with that cutoff at 390 eV and a search for lower electronic and magnetic states, and are extrapolated from a smearing of 0.1 eV to none. PBEsol, RPBE and optB86b-vdW gave single points on the coarse mesh, with spin only where r²SCAN has moments and with those structures stretched to each one's own lattice, and take r²SCAN's correction for the mesh.", "search": "The potential found 10 forms and tried 57 paths between them. r²SCAN then made 14 relaxations, screened the saddles that could matter by single points, and made 8 climbing-image elastic bands, from bent starts. No saddle's vibrations were calculated. The search allows one vacancy, within 5.5 Å of the guest, and at most one host atom on a wrong site, so it leaves out clusters of vacancies. This is diffusion through the perfect lattice, while in a real film grain boundaries are often much faster.", "definitions": "The migration barrier is the highest saddle of the lowest path found on which the guest can travel without end, over the defect's lowest form. The pair has to travel as a whole, so the vacancy must also get round the guest, or leave it and come back. A binding energy is positive where the two attract. The activation energies are the highest saddle over the lone guest on its site, with and without the cost of making the vacancy, and hold at low temperature while few guests are paired. But where a vacancy costs less than the binding energy, most guests on these sites are paired in equilibrium, so the one with equilibrium vacancies counts from the pair, and equals the migration barrier. Clusters aren't allowed for. A guest that prefers another sort of site has to pay that difference too. A removed host atom goes to a reservoir at either of two limits. Each is where the host meets that pure element (hexagonal close-packed Ti; α-rhombohedral B) or, if that comes first, where the other element's vacancies cost nothing. Each method has its own limits, which are named as in r²SCAN. These are outer bounds, which ignore antisites, the host's other compounds and any that the guest would form. A relaxation volume is by how much the defect would swell the crystal at a fixed shape (which the bulk modulus also assumes), and directions are on the conventional cell's three axes.", "known_errors": "Against measurements, the main method's activation energies with equilibrium vacancies, taken at a pure element's chemical potential or midway between the two and not at these records' narrower limits, were 51% off on average (2.25 eV, and at worst 101% too high, for Mo in MoSi₂) for 10 cases in TiC, ZrC, NbC, NiAl, MoSi₂, TiSi₂, CoSi₂ and TiN, and 9 were too high. That misses our mark for the values. The other functionals erred alike. The cell's size and the search's limits explain a part. The rest, which wasn't tested, is probably that real samples are off stoichiometry, and diffuse by clusters of defects or along boundaries. So diffusion in a real film may be many decades faster. The barrier wasn't checked apart from the other terms. In tests, a final mesh 1.6 times as dense moved 9 barriers by 0.01 eV on average (0.4% of their size, and 0.03 eV at most), and 21 vacancies' formation energies by 0.03 eV on average (1.4% of their size, and 0.13 eV at most). Cells of twice the size moved 14 barriers by 0.09 eV on average (3.0% of their size, and 0.39 eV at most), and 12 vacancies' formation energies by 0.07 eV on average (2.3% of their size, and 0.29 eV at most). VASP in our DFT code's place moved 7 barriers by 0.01 eV on average (0.3% of their size, and 0.02 eV at most), and 4 vacancies' formation energies by 0.01 eV on average (0.3% of their size, and 0.02 eV at most). The search can miss a lower path or form. Of 53 routes that a test searched again, twice as hard and with other potentials, 4 ended with a saddle or a resting form over 0.1 eV lower, and 2 with one that much higher, by up to 23% of the barrier. Binding energies are less sure in proportion. The denser mesh moved 7 of them by 0.03 eV on average (9% of their size, and 0.06 eV at most), and the larger cells moved 10 by 0.04 eV (10%, and 0.14 eV at most).", "host": {"name": "TiB₂", "structure": "AlB₂ type", "space_group": "P6/mmm (191)", "r²SCAN lattice constants, Å": [3.025, 3.025, 3.222], "r²SCAN bulk modulus, GPa": 263, "supercell": "192 sites, at least 12.1 Å from their images", "formation energy, eV per atom": {"r²SCAN": -1.12, "PBEsol": -1.13, "RPBE": -1.04, "optB86b-vdW": -1.1}, "r²SCAN mean Bader charges, e": {"Ti": 1.54, "B": -0.77}, "r²SCAN chemical potentials, in eV from the pure elements'": {"Ti-rich": {"Ti": 0.0, "B": -1.68}, "B-rich": {"Ti": -3.36, "B": 0.0}}}, "values": {"migration barrier, eV": {"r²SCAN": 6.02, "PBEsol": 6.16, "RPBE": 5.75, "optB86b-vdW": 5.93}, "vacancy's formation energy, eV": {"against pure Ti": {"r²SCAN": 5.19, "PBEsol": 5.6, "RPBE": 4.92, "optB86b-vdW": 5.27}, "Ti-rich": {"r²SCAN": 5.19, "PBEsol": 5.6, "RPBE": 4.92, "optB86b-vdW": 5.27}, "B-rich": {"r²SCAN": 1.82, "PBEsol": 2.21, "RPBE": 1.81, "optB86b-vdW": 1.98}}, "activation energy with equilibrium vacancies, eV": {"Ti-rich": {"r²SCAN": 11.35, "PBEsol": 11.88, "RPBE": 10.78, "optB86b-vdW": 11.33}, "B-rich": {"r²SCAN": 7.99, "PBEsol": 8.5, "RPBE": 7.67, "optB86b-vdW": 8.04}}, "binding energy of the lowest pair, eV": {"r²SCAN": -0.14, "PBEsol": -0.13, "RPBE": -0.11, "optB86b-vdW": -0.12}, "activation energy at a fixed concentration of vacancies, eV": {"r²SCAN": 6.16, "PBEsol": 6.29, "RPBE": 5.86, "optB86b-vdW": 6.05}, "r²SCAN binding energy of a pair 5.24 Å apart, eV": -0.14, "the path's highest hop that moves the guest": {"in which": "the guest moves 2.96 Å", "its top over the lowest pair, eV": {"r²SCAN": 5.26, "PBEsol": 5.33, "RPBE": 5.0, "optB86b-vdW": 5.17}}, "directions": "That barrier is for travel within the (0 0 1) plane or any equivalent. A vacancy that goes further than 5.5 Å from the guest wasn't tried, and might open more directions at that barrier.", "migration barrier in all three dimensions (an upper bound), eV": {"r²SCAN": 9.49, "PBEsol": 9.38, "RPBE": 8.98, "optB86b-vdW": 9.26}, "agreement": "r²SCAN, PBEsol, RPBE and optB86b-vdW put the migration barrier from 5.75 to 6.16 eV, a spread of 7% of r²SCAN's value."}, "rates": {"about": "Each is log₁₀ of a rate in s⁻¹, as ν exp(−E/kT) with that functional's energy. ν is 8.2 THz, the frequency in a sine-shaped well of the limiting hop's r²SCAN height, length and mass. That leaves out the entropy and the number of equivalent hops, which can add two or more decades, and an error of 0.1 eV is 0.75 decades at 400 °C.", "one pair's passages over the highest saddle": {"100 °C": {"r²SCAN": -68.4, "PBEsol": -70.3, "RPBE": -64.7, "optB86b-vdW": -67.2}, "400 °C": {"r²SCAN": -32.2, "PBEsol": -33.2, "RPBE": -30.1, "optB86b-vdW": -31.5}, "800 °C": {"r²SCAN": -15.4, "PBEsol": -16.0, "RPBE": -14.1, "optB86b-vdW": -14.9}}}, "the lowest form, in r²SCAN": {"form": "The guest is on a site of Ti, 0.0 Å from its centre. Empty site: Ti (5.2 Å from the guest).", "guest's nearest atoms' distances, Å": {"B": [2.4, 2.4, 2.4, 2.4, 2.4, 2.4, 2.4, 2.4, 2.4, 2.4, 2.41, 2.41], "Ti": [3.03, 3.03, 3.03, 3.04, 3.04, 3.04]}, "guest's Bader charge, e": 1.53, "guest's Bader volume, Å³": 8.4, "guest's moment, μB": 0.0, "relaxation volume, Å³": 2.0, "atoms around the guest (x y z from it, Å)": "B 1.52 -0.88 1.64; B 1.52 -0.88 -1.64; B 0.00 1.76 -1.63; B 0.00 1.76 1.63; B 0.00 -1.76 -1.64; B 0.00 -1.76 1.64; B -1.53 0.88 -1.63; B -1.53 0.88 1.64; B -1.53 -0.88 1.63; B -1.53 -0.88 -1.63; B 1.53 0.88 1.64; B 1.53 0.88 -1.64; Ti 1.51 -2.63 0.00; Ti -1.52 2.62 0.00; Ti 3.03 0.02 0.00; Ti 1.53 2.62 0.00; Ti -1.52 -2.63 0.00; Ti -3.04 0.00 0.00; Ti -0.01 0.00 -3.24; Ti -0.01 0.00 3.24"}, "the highest saddle, in r²SCAN": {"on a hop in which": "an atom of Ti moves 2.99 Å", "that atom's nearest atoms' distances, Å": {"B": [2.08, 2.08, 2.1, 2.1], "Ti": [2.63]}, "guest's nearest atoms' distances, Å": {"B": [2.39, 2.39, 2.4, 2.4, 2.4, 2.4, 2.41, 2.41, 2.42, 2.42, 2.43, 2.43], "Ti": [3.0, 3.01, 3.05, 3.06, 3.08]}, "guest's Bader charge, e": 1.55, "guest's Bader volume, Å³": 8.5, "guest's moment, μB": 0.0, "relaxation volume, Å³": 8.2, "atoms around the guest (x y z from it, Å)": "B 1.48 -0.89 1.66; B 1.48 -0.89 -1.66; B 1.51 0.88 1.65; B 1.51 0.88 -1.65; B -0.03 1.75 1.64; B -0.03 1.75 -1.64; B -0.04 -1.76 1.64; B -0.04 -1.76 -1.64; B -1.56 0.87 1.63; B -1.56 0.87 -1.63; B -1.56 -0.88 1.63; B -1.56 -0.88 -1.63; Ti 1.41 2.66 0.00; Ti 1.48 -2.62 0.00; Ti -1.56 2.62 0.00; Ti -1.56 -2.63 0.00; Ti -3.08 0.00 0.00; Ti -0.05 -0.01 3.25; Ti -0.05 -0.01 -3.25"}, "path": {"about": "Energies here are r²SCAN's with the quicker settings, over form A, which is the lowest with the final ones. These hops can be repeated without end, and each round advances the guest by 1.51 Å along [0 1 0] on average.", "forms": {"A": {"energy, eV": 0.0, "form": "The guest is on a site of Ti, 0.0 Å from its centre. Empty site: Ti (5.2 Å from the guest)."}, "B": {"energy, eV": 0.12, "form": "The guest is on a site of Ti, 0.03 Å from its centre. Empty site: Ti (3.0 Å from the guest)."}}, "hops": [{"from": "A", "to": "B", "in which": "an atom of Ti moves 2.99 Å", "top, eV": 5.98}, {"from": "B", "to": "B", "in which": "the guest moves 2.96 Å", "top, eV": 5.22}, {"from": "B", "to": "A", "in which": "an atom of Ti moves 2.99 Å", "top, eV": 5.98}]}, "run_times": ["r²SCAN relaxation of the perfect supercell, in our DFT code (192 atoms): 76 s on 16 vCPUs (AMD EPYC).", "r²SCAN single points at the full cutoff, on the fine mesh with a search for lower electronic states, and on the coarse mesh, in our DFT code, 2 runs (191 to 192 atoms): 804 to 831 s each on 16 vCPUs (AMD EPYC, Intel Xeon).", "single points in PBEsol, RPBE, optB86b-vdW, in our DFT code, 2 runs (191 to 192 atoms): 163 to 170 s each on 8 vCPUs (AMD EPYC).", "relaxations of a reference crystal or molecule in each functional, in our DFT code, 8 runs (2 to 36 atoms): 6 to 49 s each on 8 vCPUs (AMD EPYC).", "a search for forms and paths with the learned potential PET-OMat-S 1.0, which only proposes structures (191 atoms): 1,517 s on 8 vCPUs (AMD EPYC).", "a stretch of the search for the lowest path, which is many r²SCAN relaxations and elastic bands, in our DFT code (191 atoms): 227 s on one H100.", "r²SCAN single points at the full cutoff, on the fine mesh with a search for lower electronic states, and on the coarse mesh, in our DFT code, 7 runs (191 to 192 atoms): 31 to 37 s each on one H100.", "single points in PBEsol, RPBE, optB86b-vdW, in our DFT code, 2 runs (191 to 192 atoms): 10 to 36 s each on one H100.", "a search for single sites' forms with the learned potential PET-OMat-S 1.0, which only proposes structures, 2 runs (191 to 192 atoms): 70 to 612 s each on 4 vCPUs (AMD EPYC, Intel Xeon).", "r²SCAN relaxations of one site, in our DFT code, 2 runs (191 to 192 atoms): 74 to 103 s each on 8 vCPUs (AMD EPYC, AMD EPYC 9755)."]}